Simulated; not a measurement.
{"defect": "interstitial C", "place": "0.6 Å into the amorphous SiO₂ from interface 2, 4H-SiC(1-100) under SiO₂", "stack": "SiO₂ on 4H-SiC(1-100)", "series": ["interstitial C in a stack of SiO₂ on 4H-SiC(1-100), by its depth at interface 2, 4H-SiC(1-100) under SiO₂"], "model": "The clean cell has 265 atoms and is 12.3 × 10.1 Å in the plane. It repeats 13 Å of 4H-SiC and 12 Å of amorphous SiO₂, with no vacuum. In the plane the 4H-SiC has r²SCAN's lattice constant (a = 3.078 Å). The film is one small, fully bonded network of about 2.2 g/cm³, which stands in for the glass. Interface 1 has seven Si–O, four C–Si and three C–O bonds to the film. Interface 2 has seven Si–O, five C–Si and two C–O bonds to the film. The cell is one of 48 networks that were annealed by switching bonds under a model of springs, with four H atoms on chosen sorts of site. The learned potential PET-MAD relaxed the lowest, and r²SCAN chose among eight for a low energy, a clean gap, a small field in the channel and a usual density. The cell was aged until 47 anneals and pushes with PET-MAD proposed nothing that r²SCAN put 0.01 eV lower. r²SCAN then relaxed its atoms and its period. A real interface has many local structures, and this is only one.", "method": "Plane-wave PAW DFT in our DFT code, with waves that fade out about a cutoff of 510 eV and end at 561, the one k-point (¼, ¼, ¼) and 0.01 eV of Gaussian smearing. The meta-GGA r²SCAN and the screened hybrid HSE06 each relaxed all the atoms, at a fixed lattice. The learned potential PET-MAD, which knows no charge, relaxed 80 starts near this site and proposed 26 forms. Rough neutral single points, and then the relaxed states' orbitals, suggested which charges could be stable with the Fermi level between about -1.6 and 4.7 eV on HSE06's scale below. No charge past ±4 was tried, nor past ±2 in a cell that differs from the clean one only by an O atom or an added H. r²SCAN relaxed the likeliest forms, and some that were built by rule, with the charge +2, +1, 0, −1 or −2. In each charge that it held, it also relaxed any new form among the lowest two that another learned potential found from those forms and 32 or more distortions. That search had two rounds, whose starts and forms are counted together, repeats included. The second had more and other distortions, and handed up to twice as many forms to r²SCAN. HSE06 relaxed the lowest of them and further starts, with the charge +2, +1, 0, −1 or −2. Each charge's lowest state was then solved again, in every functional, with a free spin and a search for lower electronic states. A charge counts only if it stays at the defect. Its periodic images are removed by this study's own solution of Komsa and Pasquarello's model, with a Gaussian charge and a fitted dipole between layers of calculated permittivity, lined up at the far atoms. As a check, HSE06 relaxed each state again in a cell of twice the area, without that search. A layer's band edges are calculated apart, in the same functional on a k-mesh, and lined up by the potential at its inner atoms. They are the bulk material's, and lack a thin layer's confinement, though a monolayer's are those of the lone sheet. A crystal's have r²SCAN's shift from spin–orbit coupling, which nothing else has, and a glass's lie in the tails of its bands. No energy has vibrations or temperature.", "known_errors": "Against 10 measured levels of dangling bonds at Si and SiC under SiO₂, HSE06 was 0.58 eV off on average (28% of the gap). That failed our check, as it did no better between like cases than predicting no change. On Si its +1/0 levels were on average 0.31 eV too low (28%), and its 0/−1 levels 0.13 eV too high (12%). On the hollow site, which was tried afterwards, its +1/0 level was 0.43 eV too low (13%), and its 0/−1 level 0.92 eV too high (28%). Against 46 measured levels of main-group defects in bulk crystals, placed in the middle of such stacks' channels, HSE06 gave a value for 43, and was 0.13 eV off on average (7% of the gap). That missed our marks, but beat predicting no change between like cases. Against 24 measured levels of transition metals placed likewise, HSE06 was 0.18 eV off on average (13% of the gap). That passed our check. Against 9 measured levels in insulators, which are less surely assigned, HSE06 gave a value for 7, and was 0.54 eV off on average (8% of the insulator's calculated gap), mostly too low. That missed our marks, but beat predicting no change between like cases. Against 36 measured valence offsets at insulators, HSE06 was 0.73 eV off on average (36% of their size), mostly too low. That missed our marks, but beat predicting no change between like cases. HSE06's isotropic hyperfine couplings were a median of 22% from 9 measured ones. That missed our marks, but beat predicting no change between like cases. A 4×4 k-mesh moved r²SCAN's formation energies of seven defects by up to 0.03 eV (about 1%) in a stack on Si that is 12 Å wide, and a Si vacancy's by 0.18 eV (about 5%) in one of 11 Å. The search for forms had one round unless the method says two, and it can miss a lower one, above all in a glass. After one round, a harder search put some charge over 0.1 eV lower in r²SCAN in 18 of 70 random defects, by 0.55 eV on average (19% of those formation energies) and up to 1.3. After two, a third round did so in 8 of 50 others, by 0.47 eV on average (23% of those formation energies) and up to 1.0. A state with fewer than two unpaired electrons had our DFT code's light search for lower electronic states, and its standard one lowered none of 180 such states. In 139 defects, VASP's r²SCAN levels on the same structures differed by 0.02 eV on average (0.8% of the first layer's HSE06 gap).", "notes": ["In HSE06 these atoms have left their sites in the clean stack, by up to 3.4 Å: in charge −1 and −2, O213. The energies and levels of such a charge include that rearrangement.", "In HSE06's charge −2 the defect's rebonding has left C15 short of a bond, about 5 Å away and 1.3 Å into the 4H-SiC from interface 2, 4H-SiC(1-100) under SiO₂. A carrier on such an atom counts as staying at the defect, but the place given and the model of the images don't follow it there. ", "In HSE06's charge −2 the added atom has pushed one of the stack's own over 2 Å away. The place given is the added atom's, and the trap may lie several Å from it.", "The defect may have further levels in its own layer's wider gap, since a charge whose orbital lies in the bands of 4H-SiC can't be kept on it here.", "At a level outside the gap of 4H-SiC, one of the two charges would in time give its carrier to those bands. It stays at the defect here, since this thin cell's gap is wider or its own atoms hold it."], "conventions": "Edges, levels and orbitals count from each functional's own valence edge of 4H-SiC, where that layer comes nearest to the defect. A formation energy has the Fermi level there, and exchanges atoms with graphite. A solid element has its r²SCAN structure, a dense k-mesh, and no spin unless it's Cr, Mn, Fe, Co or Ni. Atoms keep their numbers in the clean stack. The near atoms' places count from the defect's centre, with z across the layers. Each is at its periodic image nearest that, so a bond may cross the cell's edge. An IAO charge is an atom's charge in our DFT code's intrinsic atomic orbitals. A distortion includes any shift of whole layers against each other, which so small a cell can exaggerate.", "band_edges_eV": {"HSE06": {"4H-SiC": {"valence": 0.0, "conduction": 3.13}, "amorphous SiO₂": {"valence": -2.48, "conduction": 4.99}}, "HISS": {"4H-SiC": {"valence": 0.0, "conduction": 3.67}, "amorphous SiO₂": {"valence": -2.79, "conduction": 5.75}}, "TASK": {"4H-SiC": {"valence": 0.0, "conduction": 2.96}, "amorphous SiO₂": {"valence": -2.28, "conduction": 6.21}}, "r²SCAN": {"4H-SiC": {"valence": 0.0, "conduction": 2.6}, "amorphous SiO₂": {"valence": -2.06, "conduction": 4.3}}, "G₀W₀ from HSE06, in the bulk crystal, on HSE06's scale, with no like correction to the defect's levels": {"known_error": "G₀W₀'s edges aren't shown to be better than the hybrids'.", "4H-SiC": {"valence": -0.68, "conduction": 3.01}}}, "lowest held charges as the Fermi level rises through the gap of 4H-SiC": {"HSE06": ["+1", "0", "−1"], "HISS": ["+1", "0", "−1"], "TASK": ["+1", "0"], "r²SCAN": ["+1", "0", "−1"]}, "charge_transition_levels": [{"charges": "+2/+1", "eV": {"HSE06": -0.3, "HISS": -0.04, "TASK": -0.62, "r²SCAN": -0.78}, "against 4H-SiC": {"under the valence edge": ["HSE06", "HISS", "TASK", "r²SCAN"]}, "in_HSE06": {"both_charges_can_be_the_lowest": true, "mass_weighted_distortion_angstrom_root_u": 7.5, "note": "The two charges differ in their bonds, so the distortion and any relaxation energy include that rebonding, which may have a barrier.", "from the edges of 4H-SiC, eV": {"over_valence": -0.3, "under_conduction": 3.43}, "from the edges of amorphous SiO₂, eV": {"over_valence": 2.18, "under_conduction": 5.29}, "at the fixed atoms of charge +2": {"vertical_level_eV": 2.44, "relaxation_energy_eV": 2.74}, "eV in a cell of twice the area": -0.22}}, {"charges": "+1/0", "eV": {"HSE06": 0.73, "HISS": 0.95, "TASK": 0.51, "r²SCAN": 0.42}, "against 4H-SiC": {"in the gap": ["HSE06", "HISS", "TASK", "r²SCAN"]}, "in_HSE06": {"both_charges_can_be_the_lowest": true, "mass_weighted_distortion_angstrom_root_u": 1.1, "from the edges of 4H-SiC, eV": {"over_valence": 0.73, "under_conduction": 2.41}, "from the edges of amorphous SiO₂, eV": {"over_valence": 3.21, "under_conduction": 4.26}, "at the fixed atoms of charge +1": {"vertical_level_eV": 1.41, "relaxation_energy_eV": 0.68}, "at the fixed atoms of charge 0": {"vertical_level_eV": 0.12, "relaxation_energy_eV": 0.6}, "eV in a cell of twice the area": 0.72}}, {"charges": "0/−1", "eV": {"HSE06": 2.9, "HISS": 3.18, "TASK": 3.13, "r²SCAN": 2.42}, "against 4H-SiC": {"in the gap": ["HSE06", "HISS", "r²SCAN"], "over the conduction edge": ["TASK"]}, "in_HSE06": {"both_charges_can_be_the_lowest": true, "mass_weighted_distortion_angstrom_root_u": 15.2, "note": "The two charges differ in their bonds, so the distortion and any relaxation energy include that rebonding, which may have a barrier.", "from the edges of 4H-SiC, eV": {"over_valence": 2.9, "under_conduction": 0.24}, "from the edges of amorphous SiO₂, eV": {"over_valence": 5.38, "under_conduction": 2.09}, "at the fixed atoms of charge −1": {"vertical_level_eV": 1.34, "relaxation_energy_eV": 1.56}, "eV in a cell of twice the area": 2.96}}, {"charges": "−1/−2", "eV": {"HSE06": 3.58, "HISS": 3.94, "TASK": 3.02, "r²SCAN": 3.08}, "against 4H-SiC": {"over the conduction edge": ["HSE06", "HISS", "TASK", "r²SCAN"]}, "in_HSE06": {"both_charges_can_be_the_lowest": true, "mass_weighted_distortion_angstrom_root_u": 12.0, "note": "The two charges differ in their bonds, so the distortion and any relaxation energy include that rebonding, which may have a barrier.", "from the edges of 4H-SiC, eV": {"over_valence": 3.58, "under_conduction": -0.45}, "from the edges of amorphous SiO₂, eV": {"over_valence": 6.06, "under_conduction": 1.41}, "at the fixed atoms of charge −2": {"vertical_level_eV": 1.68, "relaxation_energy_eV": 1.9}, "eV in a cell of twice the area": 3.6}}], "U = E(q+1) + E(q−1) − 2E(q), in eV, by q": {"+1": {"HSE06": 1.02, "HISS": 0.99, "TASK": 1.13, "r²SCAN": 1.19}, "0": {"HSE06": 2.17, "HISS": 2.23, "TASK": 2.62, "r²SCAN": 2.01}, "−1": {"HSE06": 0.68, "HISS": 0.75, "TASK": -0.12, "r²SCAN": 0.66}}, "to_add_to_HSE06's_formation_energies_eV": {"with C from 4H-SiC that is in equilibrium with the element Si": 0.55}, "agreement_of_the_functionals": {"formation_energies_of_one_sign": "5 of 5"}, "run_times": ["r²SCAN relaxation in our DFT code, 46 runs (265 to 266 atoms): 40 to 3,977 s each on 16 vCPUs (AMD EPYC, AMD EPYC 9755, Intel Xeon, Intel Xeon Platinum 8488C).", "search of the defect's forms with the learned potential PET-MAD, 2 runs (266 atoms): 904 to 1,054 s each on 16 vCPUs (AMD EPYC).", "r²SCAN single point with a search for lower states in our DFT code, 8 runs (265 to 266 atoms): 95 to 608 s each on 16 vCPUs (AMD EPYC, AMD EPYC 9755, Intel Xeon 6975P-C).", "r²SCAN rough single points on the proposed forms in our DFT code, 5 runs (266 atoms): 17 to 380 s each on 16 vCPUs (AMD EPYC, Intel Xeon).", "relaxations with a learned potential, and not DFT, 10 runs (266 atoms): 8 to 18 s each on one shared H100.", "HSE06 relaxation in our DFT code, 7 runs (265 to 266 atoms): 244 to 600 s each on 16 vCPUs (AMD EPYC, Intel Xeon, Intel Xeon 6975P-C).", "HSE06 single point with a search for lower states in our DFT code (265 atoms): 29 s on one H200.", "HSE06 single point with a search for lower states in our DFT code, 11 runs (266 atoms): 477 to 1,770 s each on 32 vCPUs (AMD EPYC, Intel Xeon).", "HISS single point with a search for lower states in our DFT code, 5 runs (266 atoms): 429 to 1,280 s each on 32 vCPUs (AMD EPYC, Intel Xeon).", "HISS single point with a search for lower states in our DFT code (265 atoms): 60 s on one H100.", "TASK single point with a search for lower states in our DFT code, 6 runs (265 to 266 atoms): 78 to 353 s each on 16 vCPUs (AMD EPYC, Intel Xeon).", "HSE06 relaxation in our DFT code, 3 runs (530 to 531 atoms): 26 to 57 s each on one H100.", "HSE06 relaxation in our DFT code, 3 runs (531 atoms): 560 to 886 s each on 32 vCPUs (AMD EPYC, Intel Xeon)."]}